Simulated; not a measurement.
{"formula": "TaWIr6", "space_group": "P4/mmm", "property": "orbital make-up of the electronic states", "method": {"name": "r²SCAN, with Löwdin's projections of the states", "program": "our DFT code", "known_error": "In our tests on 61 crystals, our DFT code and VASP agreed within 0.05 eV on a centre and 1 point on a share nine times in ten, but another choice of orbitals often changes a share by 10 to 60% of itself, and typically moves a centre by 0.1 eV, or by 0.3 for an early metal's d and 0.7 for a metal's p."}, "notes": ["Our DFT code projects the states on free atoms' orbitals, made orthogonal by Löwdin's method, and our own script averages over energy, so counts and shares are approximate.", "A shell's centre is the mean energy of the middle 80% of its filled states, over all its element's atoms, and its marks are the means around their 10% and 90% points. Its count includes its share of the bonds, so a formally empty shell has one too.", "Energies are from the Fermi level, and states are counted down to −12 eV, or −17 for Ta 5d and W 5d. A shell may have gaps between its marks, so its centre is a mean and needn't be a level. Weight in a distant band can pull a mark far out, and the centre too.", "Densities of states are of both spins, and are converged to about 5%, except beside narrow peaks and in dips. Those at the Fermi level are averaged over about 0.1 eV, so beside a steep edge they take in its tail.", "The rest of the states lies in shells that aren't named, such as most elements' outer s, or in no orbital, as between the atoms. Most metals' empty p shells aren't projected on, so their neighbours' counts and shares take in part of that weight.", "These states are calculated without spin–orbit coupling, which would split Ir 5d, Ta 5d and W 5d."], "structure": {"cell": {"a": 5.495, "c": 3.883}, "sites": [["Ta", "1a", 0, 0, 0], ["W", "1c", 0.5, 0.5, 0], ["Ir", "2f", 0, 0.5, 0], ["Ir", "4k", 0.2536, 0.2536, 0.5]], "relaxed_in": "r²SCAN", "starting_structure": "a calculated one from the Alexandria database"}, "values": {"filled_shells": {"Ta 5d": {"electrons_per_atom": 3.9, "centre_eV": -4.21, "lower_mark_eV": -7.1, "upper_mark_eV": -1.6}, "W 5d": {"electrons_per_atom": 4.8, "centre_eV": -4.34, "lower_mark_eV": -7.2, "upper_mark_eV": -1.5}, "Ir 5d": {"electrons_per_atom": 7.9, "centre_eV": -4.04, "lower_mark_eV": -6.8, "upper_mark_eV": -1.4}}, "states_at_the_fermi_level_per_eV_per_atom": 0.38, "mean_states_per_eV_per_atom_in_ranges_from_the_fermi_level": {"−1.5 to 0 eV": 0.53, "−0.3 to 0 eV": 0.33, "0 to 0.3 eV": 0.47, "0 to 1.5 eV": 0.92}, "shares_at_the_fermi_level_percent": {"Ir 5d": 71, "W 5d": 14, "Ta 5d": 8, "the rest": 7}, "states_at_the_fermi_level_per_eV_per_atom_of_its_element": {"Ta 5d": 0.26, "W 5d": 0.42, "Ir 5d": 0.36}}, "ground_state": {"method": "r²SCAN", "program": "our DFT code", "energy_above_hull_meV_per_atom": 31, "magnetic_order": "none"}, "notes_on_the_results": {"notes": ["Within 1.5 eV of the Fermi level the density of states, per eV and atom and averaged over about 0.1 eV, is highest (1.29) at +1.30 eV. Within 1.5 eV of the Fermi level it is lowest (0.28) at −0.30 eV.", "The remaining notes are on the crystal's structure and ground state.", "The crystal lies 31 meV per atom above another structure of this formula, one from OQMD in space group P-6m2."]}, "run_times": {"this_property": ["Our DFT code, r²SCAN single point with density of states (8 atoms, 441 k-points, 2,448-point k-mesh for the density of states): 17 s on 16 vCPUs (AMD EPYC)."]}}